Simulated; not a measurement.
{"formula": "MgSb2F12", "space_group": "P-1", "property": "electronic permittivity and Born charges", "method": {"name": "HSE06 perturbation theory, with the ions held, on the structure from r²SCAN+rVV10", "program": "dft", "known_error": "In our tests of HSE06 on 19 crystals without moments, the electronic permittivity was typically 2% from the measured one, and at worst 35% too low."}, "notes": ["The indices and the reflectance, at normal incidence, hold well below the gap and above the vibrations, and the polarisability is by Clausius and Mossotti's relation. A single permittivity is a mean over directions, and the single index and the reflectance follow from the mean electronic permittivity. The principal indices are listed lowest first, and the birefringence is their spread.", "Tensors have x along a and y in the plane of a and b, and a Born tensor is that of the atom at its site's listed position, with a row for each direction of the field. An element's sites are numbered in the structure's order.", "The structure's stability wasn't tested in HSE06.", "The values leave out spin–orbit coupling.", "The remaining notes are on the crystal's structure and ground state.", "The gap of a halide in r²SCAN+rVV10 is typically 25 to 35% too narrow, by our tests."], "structure": {"cell": {"a": 4.933, "b": 5.337, "c": 8.507, "alpha": 74.33, "beta": 89.59, "gamma": 63}, "sites": [["Mg", "1a", 0, 0, 0], ["Sb", "2i", 0.2654, 0.5104, 0.7337], ["F", "2i", 0.0092, 0.7339, 0.8724], ["F", "2i", 0.0345, 0.2604, 0.4468], ["F", "2i", 0.0737, 0.26, 0.807], ["F", "2i", 0.4502, 0.7464, 0.0636], ["F", "2i", 0.4575, 0.7456, 0.7112], ["F", "2i", 0.4617, 0.7467, 0.3708]], "relaxed_in": "r²SCAN+rVV10", "starting_structure": "a guess, made by putting other elements into another crystal's structure, and relaxing or resizing it with learned potentials"}, "values": {"electronic_permittivity": 2.07, "refractive_index": 1.44, "principal_refractive_indices": [1.435, 1.439, 1.44], "birefringence": 0.005, "reflectance_below_the_gap": 0.032, "electronic_polarisability_Å3_per_formula_unit": 11.9, "electronic_permittivity_tensor": [[2.07, 0, 0], [0, 2.06, 0], [0, 0, 2.07]], "born_charges_e": [{"site": "Mg", "mean": 2.26, "tensor": [[2.19, -0.07, -0.22], [0.05, 2.39, -0.06], [0.21, -0.04, 2.21]]}, {"site": "Sb", "mean": 4.17, "tensor": [[4.2, 0.02, 0.03], [-0.03, 4.05, 0.05], [-0.09, 0.04, 4.25]]}, {"site": "F1", "mean": -0.98, "tensor": [[-0.74, 0.14, 0.13], [0.08, -1.23, -0.43], [0.08, -0.44, -0.97]]}, {"site": "F2", "mean": -0.77, "tensor": [[-0.73, 0.07, -0.18], [0.06, -0.65, 0.1], [-0.18, 0.09, -0.92]]}, {"site": "F3", "mean": -0.99, "tensor": [[-1.21, -0.35, 0.35], [-0.33, -0.87, 0.23], [0.29, 0.21, -0.9]]}, {"site": "F4", "mean": -0.98, "tensor": [[-0.97, 0.22, -0.3], [0.22, -0.84, 0.24], [-0.35, 0.27, -1.14]]}, {"site": "F5", "mean": -0.78, "tensor": [[-0.93, -0.19, -0.01], [-0.19, -0.78, -0.02], [0.02, 0.01, -0.64]]}, {"site": "F6", "mean": -0.79, "tensor": [[-0.71, 0.13, 0.08], [0.16, -0.88, -0.15], [0.11, -0.17, -0.78]]}]}, "ground_state": {"method": "r²SCAN+rVV10", "program": "dft", "energy_above_hull_meV_per_atom": 0, "magnetic_order": "none"}, "notes_on_the_results": {"notes": ["Light that passes straight through the layers has indices of 1.436 and 1.440, which differ by 0.004."]}, "run_times": {"this_property": ["HSE06 single point (15 atoms, 18 k-points): 11 s on 16 vCPUs (AMD EPYC).", "HSE06 DFPT permittivity and Born charges with their ground state (15 atoms, 18 k-points, further k-points of its own for the field's response): 59 s on 16 vCPUs (Intel Xeon).", "Together these used 19 vCPU-minutes."]}}